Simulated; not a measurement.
{"formula": "Ni4FeS4", "space_group": "I-42m", "property": "magnetic ordering temperature, exchange couplings and magnons", "method": {"name": "r²SCAN linear response, with a classical Monte Carlo", "program": "The DFT code and UppASD 6.0.2"}, "notes": ["The spins are turned slightly, with all the electrons free to relax, and the energy is mapped on E = −Σ J e·e over pairs of unit vectors, so a positive J favours parallel spins.", "The Curie–Weiss temperature is much rougher than an ordering temperature, and can have the wrong sign where couplings compete.", "A coupling's neighbours are the number of such pairs that an atom of its first site has, on average.", "An element's sites are numbered as they come in the structure.", "The remaining notes are on the crystal's structure and ground state.", "r²SCAN can give a metal moments that are too large, or that the real one lacks, and can choose the wrong order."], "caution": "Some of these results are doubtful; see the notes after them.", "structure": {"cell": {"a": 5.131, "c": 10.215}, "sites": [["Ni", "4c", 0, 0.5, 0], ["Ni", "4e", 0, 0, 0.2513], ["Fe", "2a", 0, 0, 0], ["S", "8i", 0.2495, 0.2495, 0.3738]], "relaxed_in": "r²SCAN", "starting_structure": "a calculated one from the Open Quantum Materials Database"}, "values": {"curie_temperature_K": 529, "mean_field_temperature_K": 675, "curie_weiss_temperature_K": 675, "model_keeps_the_order": true, "magnon_bandwidth_meV": 191, "mean_spins_by_hirshfeld_partitioning_μB": {"Fe": 2.54}, "chief_couplings": [{"pair": "Fe–Fe", "distance_Å": 5.13, "neighbours": 4, "J_meV": 10.0}, {"pair": "Fe–Fe", "distance_Å": 6.26, "neighbours": 8, "J_meV": 14.0}, {"pair": "Fe–Fe", "distance_Å": 7.26, "neighbours": 4, "J_meV": 11.5}, {"pair": "Fe–Fe", "distance_Å": 9.59, "neighbours": 16, "J_meV": -0.7}, {"pair": "Fe–Fe", "distance_Å": 10.26, "neighbours": 4, "J_meV": -1.1}, {"pair": "Fe–Fe", "distance_Å": 11.47, "neighbours": 8, "J_meV": -0.7}]}, "ground_state": {"method": "r²SCAN", "program": "dft", "energy_above_hull_meV_per_atom": 56, "magnetic_order": "ferrimagnetic"}, "notes_on_the_results": {"notes": ["In this calculation it is a metal. The moments on Ni1 (0.52 μB) and Ni2 (0.57 μB) count as induced, and not as spins. Induced moments are by Hirshfeld's partitioning. The spins of Fe are given the atoms' own moments, by Hirshfeld's partitioning, since the DFT code's figure for the moment that turns with each is much smaller, or of the other sign. The magnons depend on that choice, and are rough.", "All of one atom's couplings add up to: Fe +175 meV. The model fades them out between 12 and 24 Å, and each sum is of the faded ones, though the chief couplings are given whole.", "In the model this order is stable against every small turn, so no spiral, canting or other order lies lower.", "The magnons are from linear spin-wave theory without anisotropy, and the stiffness D of ħω = Dq² is 17200 meV Å², the geometric mean of three principal values that run from 14000 to 26000. That is an exchange stiffness A of 4.6 pJ/m. The stiffness is for the crystal's own net moment, which is 0.04 times the sum of the model's spins. With the two so far apart, neither stiffness is given as a value. The higher magnons would be broadened by the electrons' spin flips.", "The response is on a k-mesh of 864 points, with a smearing of 0.1 eV.", "A metal's distant couplings converge slowly. In our test on 142 metals of up to 16 atoms, by the force theorem, a k-mesh 1.5 times as fine, with the couplings faded out by 36 Å, changed the mean-field temperature by a median 1%. It changed those stiffnesses and magnon speeds that we would give as values by a median 3%, and one in ten by over 14%, and it reversed the order's stability against small turns in 9 of the metals."]}, "run_times": {"this_property": ["r²SCAN single point (9 atoms, 128 k-points, spin-polarised, light settings): 11 s on 4 vCPUs (AMD EPYC).", "r²SCAN single point with exchange couplings (9 atoms, 864 k-points, spin-polarised): 8.9 min on 8 vCPUs (Intel Xeon).", "UppASD, classical Heisenberg Monte Carlo temperature scan with the model's ground state and spin waves (1 spin and 224 couplings per cell, supercells of some thousands of spins): 3.1 min on 2 vCPUs (AMD EPYC).", "Together these used 78 vCPU-minutes."]}}